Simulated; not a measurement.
{"molecule": "SnF4(CO)", "what": "The cross section and rate for the ionisation of carbonyltetrafluorotin by electrons, with its polarisability, in the gas", "formula": "CF4OSn", "ligands": {"CO": "carbonyl"}, "about": "Each species is calculated as one molecule in vacuum, in its lowest form found. Molecules are chosen to fill series, and some have never been made.", "series": ["The ions of MF4(CO), in the gas", "The ions of SnF4L (L neutral), in the gas"], "method": {"structure": "The lowest form found of the neutral, a singlet, from starts that the learned potential OrbMol-v2 proposed. It was relaxed in ωB97X-D3(BJ), in PySCF.", "cross_section": "The binary-encounter-Bethe (BEB) model of Kim and Rudd (Phys. Rev. A 50, 3954), a formula with no fitted constant, on the binding and kinetic energies of Hartree–Fock orbitals from PySCF 2.15.1. Those are in def2-TZVP. The level with the largest share (83%) of the orbital that ωB97X-D3(BJ)'s ion lacks is moved to ωB97M-V's vertical ionisation energy, as is any that lies above that, and the others keep Hartree–Fock's energies, which are often too deep. The rates depend strongly on those levels, so they're rougher than the peak. It's the total over all the ions that a collision gives, but leaves out excitation followed by autoionisation. Orbitals of like energies are listed together. Atoms beyond Ne have that basis uncontracted, and SBKJC core potentials, after Huo and Kim (Chem. Phys. Lett. 319, 576). Ionisation from those cores is left out.", "on_G₀W₀'s_levels": "The same sum, on ωB97X-D3(BJ)'s orbitals in that basis, with their binding energies from PySCF's G₀W₀ (density-fitted, by analytic continuation), and with no level moved. Each estimates a band of the photoelectron spectrum, without spin–orbit coupling, though beyond about 20 eV a real band often breaks up into satellites. Levels that DFT puts deeper than 40 eV only keep DFT's energies, and are marked so. A level's make-up is Löwdin's, in the free atoms' orbitals.", "dipole_and_polarisability": "ωB97M-V without its VV10 term, in PySCF, with all electrons in x2c-TZVPPall and diffuse functions. The polarisability is the electronic part alone, from the dipole in small static fields."}, "checks_against_measurements": ["On 13 measured peak cross sections of main-group molecules (etchants, CO2 and halides of Si, Ga, Ge and Sn), BEB on Hartree–Fock's levels is off by a mean of 1.54 Å² (20.6%), and it misses the limits that were set beforehand (20% in values, 50% in their differences, and 85% of those with the right sign). Its mean signed error is -9.8%, and its largest is 3.71 Å². Its differences between related molecules are 38% off, and 10 of the 11 that are clearly not zero have the right sign. On those 13, BEB on G₀W₀'s levels is off by 22.7%, and misses the limits too. On 7 more (alcohols, oxides of nitrogen and C2H2), which are too few to judge, the two are off by 12.5% and 20.6%, or 16.1% and 19.5% with a rough value for SiMe4.", "The rates, and the cross sections away from the peak, aren't checked.", "On 240 measured photoelectron bands up to 20 eV, of 50 small closed-shell molecules with no metal (matched in order), G₀W₀ is off by a mean of 0.24 eV (1.6%) and at most 1.0 eV, which passes the limit of 3% that was set beforehand. On 58 measured first bands of closed shells, many with heavy atoms, G₀W₀ is off by a mean of 0.15 eV (1.3%) and at most 0.5 eV, which passes the limit of 3% that was set beforehand. Radicals' aren't checked.", "On 16 measured polarisabilities (of hydrides, halides, three metallocenes and OsO4), ωB97M-V is off by a mean of 0.31 Å³ (3.6%), which passes the limit of 6% that was set beforehand, as do its trends. It had no case like this one, so this counts as unchecked."], "vertical_ionisation_energy_eV": {"ωB97M-V": 14.35, "PBE0-D3(BJ)": 13.79, "r²SCAN-D4": 13.16, "B2GP-PLYP-D3(BJ)": 14.37, "CCSD(T)": 14.6}, "Hartree–Fock_orbitals_[binding_eV,kinetic_eV,electrons]": [[16.7, 60.9, 2, "moved to the ionisation energy"], [17.4, 83.4, 6], [17.9, 82.6, 10], [18.9, 57.3, 4], [19.0, 72.0, 4], [19.4, 64.0, 2], [21.4, 61.0, 2], [23.3, 71.3, 2], [42.6, 105.3, 6], [42.9, 79.3, 2], [43.2, 100.6, 2], [310.8, 436.2, 2], [563.8, 794.4, 2], [715.7, 1013.5, 8]], "BEB_cross_section_Å²": {"15 eV": 0.0237, "20 eV": 0.65, "30 eV": 3.41, "50 eV": 6.55, "70 eV": 7.93, "100 eV": 8.61, "200 eV": 7.96, "500 eV": 5.27, "1000 eV": 3.36}, "its_peak": {"eV": 115, "Å²": 8.66}, "BEB_rate_coefficient_for_Maxwellian_electrons_m³_per_s": {"kT = 2 eV": {"value": 1.1e-17, "with_the_methods'_highest_and_lowest_ionisation_energies": [1e-17, 1.6e-17]}, "kT = 3 eV": {"value": 2.4e-16, "with_the_methods'_highest_and_lowest_ionisation_energies": [2.3e-16, 2.9e-16]}, "kT = 5 eV": {"value": 3.4e-15, "with_the_methods'_highest_and_lowest_ionisation_energies": [3.3e-15, 3.7e-15]}, "kT = 10 eV": {"value": 3.2e-14, "with_the_methods'_highest_and_lowest_ionisation_energies": [3.1e-14, 3.3e-14]}}, "on_G₀W₀'s_levels": {"G₀W₀_levels_[binding_eV,kinetic_eV,electrons,make-up]": [[14.9, 77.5, 2, "69% F 2p"], [15.2, 85.8, 4, "99% F 2p"], [15.6, 76.1, 2, "77% F 2p"], [15.6, 83.7, 10, "99% F 2p"], [16.9, 74.7, 4, "89% F 2p"], [17.4, 58.0, 2, "51% F 2p"], [18.3, 55.8, 4, "70% O 2p, 27% C 2p"], [19.5, 60.0, 2, "61% F 2p, 21% Sn 5s"], [21.1, 71.1, 2, "57% O 2p, 20% O 2s"], [36.3, 106.3, 6, "91% F 2s"], [37.2, 80.3, 2, "57% O 2s"], [37.2, 99.7, 2, "87% F 2s"], [284.3, 435.4, 2, "99% C 1s", "DFT's"], [527.2, 793.7, 2, "100% O 1s", "DFT's"], [673.8, 1012.9, 8, "100% F 1s", "DFT's"]], "BEB_cross_section_Å²": {"15 eV": 0.00261, "20 eV": 1.37, "30 eV": 4.62, "50 eV": 8.1, "70 eV": 9.55, "100 eV": 10.2, "200 eV": 9.22, "500 eV": 6.03, "1000 eV": 3.82}, "its_peak": {"eV": 108, "Å²": 10.2}, "BEB_rate_coefficient_for_Maxwellian_electrons_m³_per_s": {"kT = 2 eV": 2.3e-17, "kT = 3 eV": 4.3e-16, "kT = 5 eV": 5.3e-15, "kT = 10 eV": 4.3e-14}, "agreement": "Its first level, at 14.90 eV, is 4% above ωB97M-V's vertical ionisation energy without its spin–orbit shift. Its peak is 18% above that on Hartree–Fock's levels, and its rate at kT = 3 eV is 84% above theirs."}, "in_ωB97M-V": {"dipole_moment_D": 2.59, "mean_polarisability_Å³": 6.93}, "atoms_in_ωB97X-D3(BJ)_Å": "Sn 0.000 0.000 0.000; F -1.173 -1.461 -0.225; F 1.813 -0.483 0.201; F -0.047 0.877 -1.669; F -0.606 1.313 1.212; C 0.069 -1.248 2.380; O 0.099 -1.769 3.370", "run_times": ["ωB97X-D3(BJ) relaxations of a neutral species, with its vibrations, and its single points in four functionals and with spin–orbit coupling, and its ions at that structure, its Hartree–Fock orbitals and its dipole in small fields, in PySCF (7 atoms): 454 s on 8 vCPUs (AMD EPYC).", "ωB97X-D3(BJ) single points of a neutral and its cation, with the neutral's Hartree–Fock orbitals and G0W0 levels, in PySCF (7 atoms): 82 s on 4 vCPUs (Intel Xeon)."]}